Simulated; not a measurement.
{"film": "amorphous In–Ga–Zn oxide (In:Ga:Zn = 2:1:2)", "defect": "an oxygen vacancy", "method": "Plane-wave PAW DFT in VASP 6.6.1, with the potentials In_d, Ga_d_GW, Zn, O and H, at 450 eV, in a periodic amorphous cell of about 72 metal atoms, made self-consistent at the one k-point (¼, ¼, ¼). Each run begins with a rough one in PBEsol, which in a charged cell gives a BRMIX warning, as it starts from neutral atoms. Every run is a single point at a structure that r²SCAN relaxed in our DFT code, in a cell that a learned potential had quenched. A defect's structure is a minimum from a search about one site. It needn't be the lowest there, nor its charge the stable one. The cell has one defect for about 100 O, and a uniform background cancels any charge. Its O are matched to the perfect film's by the least movement, which also names any vacant site, and a distance from the defect is from the nearest of that site and its H. r²SCAN and LAK are meta-GGAs, and HSE06 is a screened hybrid. A shift is a core electron's binding energy, as XPS sees it, less its element's mean in the perfect cell. An initial-state shift has no hole, and is that of the depth of r²SCAN's 1s level, for the metals too. A shift with the hole comes from the cost in total energy of taking an electron from one atom's O 1s, In 3d, Ga 2p or Zn 2p shell and out of the cell, while the valence electrons relax, without spin, and the atoms and the other core electrons are held. That cost less the 1s level's depth is set against its mean over eight O, or two atoms of that metal, drawn at random from the perfect cell, and the difference is added to the initial-state shift. A defect's cell is aligned with the perfect one on the levels of the half of the atoms that lie furthest from the defect. The atoms described are any hydroxyl's O, the nearest metal to any H on metal and, where electrons are trapped, the nearby metal or pair of metals whose spheres gain most s electrons in r²SCAN. Beside an H, those must also match the metals that hold the electrons in our DFT code. If that leaves no O or no metal, the most changed one is added, which is that within 4 Å whose 1s level the defect moves most, up or down. In, Ga and Zn count as bonded to O within 2.65, 2.35 and 2.5 Å, and to H within 2.45, 2.2 and 2.25, and H to O within 1.3.", "film's_making": "The film is modelled by 7 cubic, periodic and stoichiometric cells of 161 atoms, with no surface and no hydrogen of their own. A learned potential cooled each from a melt, at 10 K/ps from 1,900 to 700 K, at no pressure. 1 more of this film's cells was dropped for beginning to crystallise. r²SCAN relaxed the cells to zero pressure, though a cube keeps a shear stress of about 1 GPa, and aged them: it put a vacancy (neutral, and +2) or a proton at each O, or a hydride beside each metal atom, relaxed, undid that and relaxed again, and kept any form that was over 0.04 eV lower with no O–O or metal–metal bond. A wider search can still find lower ones. A sputtered or ALD film isn't made so, and its structure may differ.", "known_errors": "An initial-state shift can have the wrong sign beside a defect: in our first 450 or so defects, r²SCAN's hole added 0.4 to 1.0 eV at a hydroxyl, and took 0.3 to 1.0 eV from a metal with trapped electrons, 0.2 ± 0.1 from a hydride's metal and 0.1 ± 0.2 from an O beside a vacancy. Beside a charged defect that was alone, with no free carriers, the shifts would be roughly 0.2 eV higher for each positive charge and lower for each negative one, which can be 100% of them, and that isn't added. The few drawn atoms leave the zero of the shifts with a hole unsure by about 0.04 eV, or 8% of a shift of 0.5 eV. In five defects' cells, a cutoff of 600 eV or four k-points moved r²SCAN's shifts by at most 0.01 eV, or 2% of their mean size. Between gases, such shifts were within about 5% of those of PySCF with all electrons, though each metal had only two or three gases. No larger cell was tried, and no second code has repeated a film.", "lab_check": "Against hydroxyls' measured O 1s shifts in eight crystalline hydroxides and oxyhydroxides, r²SCAN's were 14% (0.16 eV) off on average, mostly too small, which passes our bar of 25%. LAK's and HSE06's were 12% off. In amorphous InGaZnO₄, ZnGa₂O₄ and ZnAl₂O₄, seven separations of O 1s from a metal's line, less the same in that metal's own oxide, were 92% (0.23 eV) off in r²SCAN, which misses that bar, though the sources themselves scatter by 0.1 to 0.3 eV. The shifts of metal–metal bonds in GaSe and InSe had the right sign and were 33% too small, but are too few for a test. No shift at a vacancy or a hydride was checked.", "series": "XPS shifts: oxygen vacancies in amorphous In–Ga–Zn oxide (In:Ga:Zn = 2:1:2)", "cell": {"name": "cell 2, site 106", "atoms_with_no_defect": "In28 Ga14 Zn28 O91", "side_Å": 12.71, "film's_density_g/cm³": 6.03}, "charge": "0", "metals_about_the_vacant_site_in_the_perfect_film": "Ga2Zn", "atoms_within_4_Å_of_the_defect_or_described_below,_by_their_numbers_in_this_cell,_xyz_in_Å": "the vacant site: 0.00 0.00 0.00; Ga 30: 1.06 -0.70 -0.49; Ga 38: 0.31 1.09 1.20; Zn 47: -1.55 -1.22 0.07; O 115: 0.01 -2.14 -1.18; O 101: -1.46 1.79 1.03; O 91: -2.30 -0.10 -1.41; O 114: 1.81 -1.94 0.74; O 143: 2.22 0.06 -1.81; O 152: 0.76 0.22 2.84; O 134: -1.59 -1.40 2.06; Zn 62: 0.49 -1.78 2.38; O 78: -0.16 2.59 -1.56; In 10: -2.27 2.02 -0.88; O 126: 1.25 2.69 1.31; In 12: 0.96 1.48 -3.01; Zn 48: 0.86 3.64 -0.35; Zn 58: -1.75 -0.47 -3.32; O 116: -2.58 -2.85 -0.37; O 73: 0.09 -0.29 -3.87; In 20: 1.00 -3.81 -0.02", "atoms": [{"line": "O 1s of atom 91", "is": "the most changed O within 4 Å", "neighbours_(and_how_many_O_each_metal_has)": "Zn at 2.00 Å (4 O), Zn at 2.02 Å (4 O), In at 2.18 Å (5 O), In at 2.25 Å (6 O)", "from_the_defect_Å": 2.7, "in_the_perfect_film": "Zn at 2.02 Å (4 O), Zn at 2.03 Å (4 O), In at 2.19 Å (6 O), In at 2.19 Å (6 O)", "moved_from_there_Å": 0.13, "initial-state_shift_in_r²SCAN_eV": 0.27, "of_which_the_change_from_the_perfect_film_eV": 0.19, "shift_with_the_hole_eV": {"r²SCAN": 0.11, "LAK": 0.11, "HSE06": 0.1}}, {"line": "Ga 2p of atom 30", "is": "a metal with a share of the trapped electrons", "neighbours": "O at 1.90, 1.91 and 1.92 Å; nearest metal Ga at 2.57 Å", "from_the_defect_Å": 1.36, "in_the_perfect_film": "O at 1.82, 1.84, 1.85 and 1.86 Å; nearest metal In at 3.01 Å", "moved_from_there_Å": 0.54, "s_electrons_gained_in_r²SCAN": 0.09, "initial-state_shift_in_r²SCAN_eV": 0.45, "of_which_the_change_from_the_perfect_film_eV": 0.27, "shift_with_the_hole_eV": {"r²SCAN": -0.02, "LAK": -0.04, "HSE06": -0.02}}, {"line": "Ga 2p of atom 38", "is": "a metal with a share of the trapped electrons", "neighbours": "O at 1.86, 1.91 and 1.91 Å; nearest metal Ga at 2.57 Å", "from_the_defect_Å": 1.65, "in_the_perfect_film": "O at 1.83, 1.85, 1.87 and 1.88 Å; nearest metal Zn at 3.07 Å", "moved_from_there_Å": 0.28, "s_electrons_gained_in_r²SCAN": 0.06, "initial-state_shift_in_r²SCAN_eV": 0.09, "of_which_the_change_from_the_perfect_film_eV": 0.14, "shift_with_the_hole_eV": {"r²SCAN": -0.35, "LAK": -0.39, "HSE06": -0.38}}], "other_atoms_within_4_Å": {"columns": "the atom (and its neighbours), its distance from the defect in Å, its initial-state shift in r²SCAN, and the change in that from the perfect film, in eV", "rows": ["Zn 47 (4 O) 1.97 0.66 0.33", "O 115 (In2GaZn) 2.44 0.05 0.04", "O 101 (InGaZn) 2.53 -0.03 0.02", "O 114 (In2GaZn) 2.76 0.15 -0.10", "O 143 (InGa2Zn) 2.86 0.71 -0.19", "O 152 (Ga2Zn) 2.95 0.04 -0.14", "O 134 (In2Zn2) 2.95 0.46 0.11", "Zn 62 (5 O) 3.01 0.18 -0.13", "O 78 (In3Zn) 3.03 0.06 -0.08", "In 10 (5 O, was 6 O) 3.16 0.08 0.01", "O 126 (InGaZn) 3.24 -0.31 -0.13", "In 12 (6 O, was 5 O) 3.49 0.44 0.01", "Zn 48 (4 O) 3.76 0.18 -0.03", "Zn 58 (4 O) 3.78 0.11 0.01", "O 116 (In4Zn) 3.86 -0.25 -0.11", "O 73 (InGaZn2) 3.89 0.09 0.03", "In 20 (6 O) 3.94 -0.22 -0.06"]}, "initial-state_shifts_in_r²SCAN_of_the_cell's_90_O": {"mean_change_from_the_perfect_film_of_the_11_within_4_Å_eV": -0.03, "greatest_eV": {"here": 0.74, "at_the_same_sites_in_the_perfect_film": 0.9}, "number_over_+0.8_eV": {"here": 0, "at_the_same_sites_in_the_perfect_film": 1}}, "mean_seconds_for_one_hole_on_16_vCPUs,_with_the_last_two_starting_from_r²SCAN's_orbitals": {"the start in PBEsol": 215, "r²SCAN": 401, "LAK": 507, "HSE06": 2335}, "run_times": ["r²SCAN ground state, with core levels and field gradients, in VASP, 2 runs (160 to 161 atoms): 577 to 639 s each on 16 vCPUs (AMD EPYC).", "single points with a core hole in r²SCAN, then LAK, then HSE06, in VASP, 3 runs (160 atoms): 3,154 to 3,935 s each on 16 vCPUs (AMD EPYC, Intel Xeon).", "LAK ground state, with core levels and field gradients, in VASP (160 atoms): 794 s on 16 vCPUs (AMD EPYC).", "HSE06 ground state, with core levels and field gradients, in VASP (160 atoms): 3,154 s on 16 vCPUs (Intel Xeon)."]}